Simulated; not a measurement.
{"property": "core-level binding energies and their shifts (XPS)", "surface": "chlorinated α-Al₂O₃(0001), with 5.1 terminal Cl and 5.1 bridging OH per nm²", "species": "What this step leaves on the surface.", "step": "First ligand exchange, on chlorinated α-Al₂O₃(0001), with 5.1 terminal Cl and 5.1 bridging OH per nm²: ZnEt₂ binds at O–H and loses Et as C₂H₆", "equation": "O–H* + ZnEt₂ → O–ZnEt* + C₂H₆", "notation": "A star marks what is bound to the surface. Et is ethyl.", "molecules": ["ZnEt₂, diethylzinc (DEZ)", "C₂H₆, ethane"], "structure_from": "r²SCAN+rVV10 in our DFT code relaxed it, after a search with a learned potential. In that functional the step's energy is -1.80 eV, where a negative one is downhill. That doesn't show that the step occurs, and the product may have lower forms.", "series": ["Core levels after a step on several surfaces: ZnEt₂ binds at X–H and loses Et as C₂H₆, changing the surface"], "slab": "The slab was cut from the bulk crystal, with 4 Al–O₃–Al layers, of which the lowest is held. One HCl was split at each outer Al. Its back has the same ending, which is held too. Here its cell has 14 Cl, 56 Al, 84 O, 18 H, Zn and 2 C in all, on 1.37 nm², which makes 0.73 of the added species per nm².", "definition": "A binding energy is the energy that takes one electron out of that atom's core shell, with the other electrons relaxed and the nuclei held, as in the main line of an X-ray photoelectron spectrum (XPS). It counts from the clean face's vacuum level, with the substrate's own lines held where they are on the clean face, as spectra are aligned in practice. A measured spectrum counts from the sample's Fermi level, and so lies several eV lower, so it's the distances between the lines here, the substrate's included, that compare with one. A shift is this line less the other, so that a positive one is a higher binding energy. Its initial-state part is the change in the depth of the shell's Kohn–Sham level without a hole, and its final-state part is the rest, which is negative where the hole is better screened. Satellites, multiplets and vibrations are left out.", "method": "Plane-wave PAW DFT in VASP 6.6.1, in r²SCAN, HSE06 and PBEsol, all on that one structure, with a cutoff of 450 eV, real-space projectors, Gaussian smearing of 0.05 eV, the Γ point, and the Coulomb kernel cut off across the vacuum. The PAW files are Cl_GW, Al_GW, O, H, Zn and C. Each energy is the difference of two self-consistent total energies, with and without the hole (ΔSCF). The hole is spherical and has no spin, and the rest of the core is frozen. The runs have no spin. The electron leaves the slab. Our own classical correction turns the thin slab, with a hole in every cell, into a thick solid with one hole. It treats the hole as a charge in a layered dielectric (after Komsa and Pasquarello, Phys. Rev. Lett. 110, 095505, 2013), whose permittivity is the slab's own answer to a field in r²SCAN. With a hole the bands' fillings are held, with few or no empty bands, so VASP's warnings of too few bands and of their order are expected. The energy is minimised until a step gains under 3 meV, or for at most 16 steps (twice, if those still gain over 30), in PBEsol from the ground state's orbitals, and then in each other functional from the last one's. That aims at the state which grows out of the ground state, though where the hole pulls an empty level down, electrons can drift into it. Charges are Bader's, from critic2, and count the hole's own. They're only a rough guide to a shift, since a hole makes its atom's basin swell, and the border between two atoms of one element moves easily. So a species' gain of Bader electrons overstates what the hole draws from the slab, most of all where its atom is bonded to the surface. A bond here is a distance within about 0.4 Å of the sum of two covalent radii.", "scale": "The calculation gives only differences, so each functional is made to match one measured line of each element, which no shift depends on: Zn 2p3/2 at 1021.8 eV from the Fermi level in zinc (as given by the X-Ray Data Booklet), with HSE06 made to match r²SCAN on ZnMe2 gas instead; C 1s at 290.84 eV in CH4 gas (as given by Wang and Chong, 2025); O 1s at 539.9 eV in H2O gas (as given by Ozaki et al., 2016); Al 2p3/2 at 72.7 eV from the Fermi level in aluminium (as given by Preobrajenski et al., 2021), with HSE06 made to match r²SCAN on AlCl3 gas instead. ", "known_errors": "Our lab check was on OH, water and small molecules on oxides, half of them on TiO₂. r²SCAN missed 14 measured shifts between two lines of one element in one sample by 0.30 eV on average, or 11% of their mean size (HSE06 by 0.31 eV and PBEsol by 0.29 eV), and by 1.1 at most, and had the right sign in 14 of the 14 of 0.2 eV or more. It missed 4 distances between lines of unlike elements by 0.34 eV on average, or 0.16% (HSE06 by 0.26 eV and PBEsol by 0.53 eV), and by 0.5 at most. That met our own marks. It had no case like this one, with such a species on this sort of substrate, so these values' errors may be larger. The scale of Zn and Al is set in a metallic crystal, and carries over to other materials less well. On such scales r²SCAN's binding energies of gases were off from measurements by -0.1 to +0.1 eV for Sn, -1.2 to -0.3 eV for Ti, -1.1 to -0.3 eV for Cr, +0.3 to +0.4 eV for Fe and +0.2 to +0.9 eV for Co (at most 0.3%), and no other element was tested. A distance between such a line and another element's has that error too, and shifts between like compounds should be surer. On the molecules by which we chose the PAW files, r²SCAN's shifts differed on average from those of all-electron PySCF, whose whole core relaxes, by 0.14 eV for Zn (6%; 3 molecules; 0.29 eV in the final-state part alone), 0.05 eV for C (1%; 10 molecules; 0.03 eV in the final-state part alone), 0.03 eV for O (2%; 8 molecules; 0.05 eV in the final-state part alone) and 0.15 eV for Al (6%; 6 molecules; 0.09 eV in the final-state part alone). In tests on a few insulators and semiconductors, a line moved by 0.03 eV on average and 0.16 at most with the holes twice as far apart, at the same coverage (21 holes, in PBEsol); by 0.03 eV on average and 0.10 at most with a thicker slab (9 holes, in PBEsol); by 0.01 eV on average and 0.08 at most with a finer k-mesh (15 holes, in PBEsol); by 0.03 eV on average and 0.13 at most with a cutoff of 600 eV and exact projectors (9 holes, in r²SCAN). Between our thin slabs of one compound, the distance of the substrate's own lines from each other varies by up to about 0.4 eV (0.7 in SrTiO₃). No shift of a surface species from a free molecule was checked against measurements, and such a one also has the error of the face's vacuum level. The lines are for this coverage, and include the field of the species in the other cells. In three PBEsol tests outside metals, a quarter of the coverage moved a line by 0.14 to 0.37 eV, or 14 to 27% of the species' change to the vacuum level. A line also depends on its structure: bonds 0.02 Å shorter moved one molecule's Hf 4f by 0.22 eV.", "substrate": {"about": "Its own lines are of a hole on one atom near the clean slab's middle, which is only 6 Å under its outermost atoms, moved by their initial-state shifts to the mean of that element's atoms there.", "binding_energy_eV": {"Al 2p3/2": {"r²SCAN": 81.35, "HSE06": 81.29, "PBEsol": 80.93}, "O 1s": {"r²SCAN": 538.12, "HSE06": 538.08, "PBEsol": 538.04}}, "electronic_permittivity_in_the_slab's_middle_in_r²SCAN": 3.1, "change_of_the_vacuum_level_from_the_clean_face's_in_r²SCAN_eV": -0.23}, "lines": [{"line": "Zn 2p3/2", "atom": "Zn1", "which_is": "Zn in C2H5Zn, bonded to C, and to 2 O of the surface", "atoms_like_it_with_itself": 1, "bond_lengths_ang": {"C": [1.94], "surface O": [2.14, 2.22]}, "height_over_the_clean_face's_outermost_heavy_atom_ang": -1.1, "binding_energy_eV": {"r²SCAN": 1028.94, "HSE06": 1028.98, "PBEsol": 1028.66}, "shifts": [{"from": "free ZnEt2's Zn bonded to 2 C", "eV": {"r²SCAN": 0.52, "HSE06": 0.57, "PBEsol": 0.29}, "initial-state_part_in_r²SCAN_eV": 1.44, "final-state_part_in_r²SCAN_eV": -0.92}], "in_r²SCAN": {"bader_charge_without_and_with_the_hole_e": [0.91, 1.45], "species'_gain_of_bader_electrons_with_the_hole": 0.25, "correction_for_the_hole's_images_already_included_eV": 2.64}}, {"line": "C 1s", "atom": "C2", "which_is": "C in C2H5Zn, bonded to 2 H, C and Zn", "atoms_like_it_with_itself": 1, "bond_lengths_ang": {"H": [1.09, 1.09], "C": [1.52], "Zn": [1.94]}, "height_over_the_clean_face's_outermost_heavy_atom_ang": 0.9, "binding_energy_eV": {"r²SCAN": 289.59, "HSE06": 289.57, "PBEsol": 289.69}, "shifts": [{"from": "free ZnEt2's C bonded to 2 H, C and Zn", "eV": {"r²SCAN": 0.13, "HSE06": 0.1, "PBEsol": 0.07}, "initial-state_part_in_r²SCAN_eV": 1.37, "final-state_part_in_r²SCAN_eV": -1.24}], "in_r²SCAN": {"bader_charge_without_and_with_the_hole_e": [-0.26, -1.15], "species'_gain_of_bader_electrons_with_the_hole": 0.2, "correction_for_the_hole's_images_already_included_eV": 2.78}}, {"line": "C 1s", "atom": "C3", "which_is": "C in C2H5Zn, bonded to 3 H and C", "atoms_like_it_with_itself": 1, "bond_lengths_ang": {"H": [1.09, 1.09, 1.09], "C": [1.52]}, "height_over_the_clean_face's_outermost_heavy_atom_ang": 1.5, "binding_energy_eV": {"r²SCAN": 289.94, "HSE06": 289.92, "PBEsol": 289.92}, "shifts": [{"from": "free ZnEt2's C bonded to 3 H and C", "eV": {"r²SCAN": -0.43, "HSE06": -0.45, "PBEsol": -0.49}, "initial-state_part_in_r²SCAN_eV": 0.58, "final-state_part_in_r²SCAN_eV": -1.01}], "in_r²SCAN": {"bader_charge_without_and_with_the_hole_e": [0.02, -1.12], "species'_gain_of_bader_electrons_with_the_hole": 0.14, "correction_for_the_hole's_images_already_included_eV": 2.88}}, {"line": "O 1s", "atom": "O4", "which_is": "surface O bonded to 3 Al, and to Zn of the species", "atoms_like_it_with_itself": 2, "bond_lengths_ang": {"Al": [1.79, 1.86, 1.98], "species Zn": [2.14]}, "height_over_the_clean_face's_outermost_heavy_atom_ang": -2.7, "binding_energy_eV": {"r²SCAN": 538.08, "HSE06": 538.06, "PBEsol": 538.01}, "shifts": [{"from": "the substrate's own line", "eV": {"r²SCAN": -0.04, "HSE06": -0.01, "PBEsol": -0.04}, "initial-state_part_in_r²SCAN_eV": 0.22, "final-state_part_in_r²SCAN_eV": -0.26}], "in_r²SCAN": {"bader_charge_without_and_with_the_hole_e": [-1.62, -0.95], "range_of_the_like_atoms'_initial-state_shifts_from_this_one_eV": [0.0, 0.11], "correction_for_the_hole's_images_already_included_eV": 2.53}}], "agreement_of_the_functionals": {"shifts_whose_sign_they_agree_on": 2, "shifts_whose_sign_they_disagree_on": 0, "other_shifts_within_0.1_eV_of_zero_in_one_or_more": 2, "their_mean_span": "0.10 eV, or 37% of the shifts' mean size"}, "clean_face's_top_atoms'_binding_energies_in_r²SCAN_eV": ["O bonded to H and 3 Al, 2.6 Å deep: 540.58", "O bonded to 3 Al, 2.8 Å deep: 537.76"], "structure": {"about": "In Å, with z along the outward normal. The atoms with lines are numbered, and the rest of the species and the slab's nearest atoms follow.", "cell_ang": [[12.576, 0.0, 0.0], [-6.288, 10.891, 0.0], [0.0, 0.0, 25.0]], "atoms": ["Zn1 0.00 0.00 0.00", "C2 0.13 -0.08 1.94", "C3 1.08 -1.10 2.55", "O4 1.29 -0.53 -1.62", "H 2.11 -0.93 2.26", "H 1.04 -1.03 3.64", "H 0.82 -2.12 2.29", "H -0.90 -0.24 2.27", "H 0.41 0.94 2.22", "Al 2.66 0.51 -1.12", "Al 1.66 -2.11 -2.54", "Al -0.15 -0.04 -2.89", "O -0.40 1.46 -1.62", "O -1.26 -1.01 -1.65", "Cl 3.20 1.04 0.87", "Cl -1.37 -2.95 1.01", "O 0.25 -1.60 -3.84", "O 2.71 -1.13 -3.86", "O 0.97 1.12 -3.87", "O 0.52 -3.22 -1.73", "O 2.29 2.09 -1.81", "O 3.23 -2.57 -1.78", "O 4.12 -0.13 -1.80", "Al -0.94 -2.63 -1.03", "Cl -2.04 2.31 1.05", "Al -1.91 2.17 -1.04", "Al 0.75 2.51 -2.59", "Al 4.27 -1.56 -2.97", "Al 2.53 0.51 -4.69", "Cl 3.52 -4.05 1.05"]}, "run_times": ["the ground state of a slab in VASP, in PBEsol and then r²SCAN and then HSE06, with its answer to a field (175 atoms): 2,753 s on 16 vCPUs (AMD EPYC).", "a core hole of a slab in VASP, in PBEsol and then r²SCAN and then HSE06, 4 runs (175 atoms): 1,273 to 2,094 s each on 16 vCPUs (AMD EPYC, Intel Xeon)."]}